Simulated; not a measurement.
{"formula": "Hg(AsF6)Br", "space_group": "P1", "property": "electric field gradients and quadrupole couplings", "method": {"name": "r²SCAN+rVV10", "program": "dft", "known_error": "These runs use's own PAW data, which differ from the ground state's."}, "notes": ["The gradients are for atoms at rest. Vzz is the tensor's principal value of largest size. A coupling is the size of eQVzz/h, for the isotope's tabulated quadrupole moment Q (Stone, IAEA, INDC(NDS)-0833, 2021). A site's number counts its element's sites in the structure's order.", "Spin–orbit coupling is left out, which can move the gradients at and beside Hg. In our tests it moved some heavy elements' by next to nothing, and Bi's in Bi₂Se₃ by over half.", "We haven't compared a gradient at Hg with measurement, so the known error doesn't cover it.", "The remaining notes are on the crystal's structure and ground state.", "The gap of a halide in r²SCAN+rVV10 is typically 25 to 35% too narrow, by our tests."], "caution": "Some of these results are doubtful; see the notes after them.", "structure": {"cell": {"a": 4.637, "b": 5.338, "c": 5.906, "alpha": 93.18, "beta": 89.72, "gamma": 100.27}, "sites": [["Hg", "1a", 0, 0, 0], ["As", "1a", 0.9857, 0.4416, 0.6173], ["Br", "1a", 0.4847, 0.9215, 0.1625], ["F", "1a", 0.1316, 0.3633, 0.3584], ["F", "1a", 0.1936, 0.7472, 0.6295], ["F", "1a", 0.2665, 0.3303, 0.7605], ["F", "1a", 0.7074, 0.5467, 0.4842], ["F", "1a", 0.7846, 0.1314, 0.6291], ["F", "1a", 0.8455, 0.511, 0.887]], "relaxed_in": "r²SCAN+rVV10", "starting_structure": "a calculated one from the Alexandria database"}, "values": {"sites": {"Hg": {"Vzz_1e21_V_per_m2": -30.9, "asymmetry": 0.28, "Vzz_axis": "along a", "isotope": "201Hg", "quadrupole_coupling_size_MHz": 289, "highest_NQR_line_MHz": 146}, "As": {"Vzz_1e21_V_per_m2": -1.86, "asymmetry": 0.38, "isotope": "75As", "quadrupole_coupling_size_MHz": 14.0, "highest_NQR_line_MHz": 7.17}, "Br": {"Vzz_1e21_V_per_m2": 50.0, "asymmetry": 0.84, "isotope": "79Br", "quadrupole_coupling_size_MHz": 373, "highest_NQR_line_MHz": 207}, "F1": {"Vzz_1e21_V_per_m2": 20.1, "asymmetry": 0.07}, "F2": {"Vzz_1e21_V_per_m2": 19.1, "asymmetry": 0.14}, "F3": {"Vzz_1e21_V_per_m2": 17.8, "asymmetry": 0.28}, "F4": {"Vzz_1e21_V_per_m2": 20.6, "asymmetry": 0.01}, "F5": {"Vzz_1e21_V_per_m2": 18.2, "asymmetry": 0.23}, "F6": {"Vzz_1e21_V_per_m2": 17.8, "asymmetry": 0.21}}}, "ground_state": {"method": "r²SCAN+rVV10", "program": "dft", "energy_above_hull_meV_per_atom": 0, "magnetic_order": "none"}, "notes_on_the_results": {"notes": ["Where the asymmetry is near 1, Vzz's sign and axis say little."]}, "run_times": {"this_property": ["r²SCAN+rVV10 single point with electric field gradients (9 atoms, 280 k-points): 56 s on 4 vCPUs (Intel Xeon)."]}}